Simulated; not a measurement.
{"property": "capture of carriers at a defect's level", "host": "α-quartz SiO₂", "formula": "SiO2", "space_group": "P3_221", "defect": "Ga on a site of Si", "symbol": "Ga_Si", "level": "(0/-1)", "series": ["Capture at the levels of Ga_Si in α-quartz SiO₂", "Capture at the (0/-1) level of Ga_Si in α-quartz SiO₂, alone and with a neighbouring defect", "Capture at the (0/-1) level of defects on a site of Si in α-quartz SiO₂", "Capture at the (0/-1) level of Ga on a cation's site, in several hosts"], "method": "Every value is calculated by DFT, and not measured, in our plane-wave PAW DFT code. Each is under its method's name: the screened hybrid HSE06; DD-r²SCAN, which is r²SCAN with a share of 1/ε∞ = 0.417 of unscreened exact exchange; the middle-range hybrid HISS; or plain r²SCAN, whose gap is too narrow. The cell has 144 sites, on r²SCAN's lattice, with one mean-value k-point and smooth cutoffs centred on 510 eV (HSE06 and HISS) and 540 eV (DD-r²SCAN and r²SCAN). Each charge's start came from a search of many sites, shapes and spins in r²SCAN and HSE06, on an earlier build. HSE06 relaxed those starts. To find two states that a downhill path joins, one charge's structure is then given the other charge and relaxed. Each method relaxed both states at those spins, and followed each along the line through the minima, with closed shells kept unpolarised. Lower electronic states were searched for at both minima's structures, and not at the other points. The points take a looser SCF tolerance than the default, which moved a test's energy by under 0.2 meV. Where the carrier leaves its orbital on the defect, the difference of the two curves is extended as a straight line. Levels have Kumagai and Oba's correction (Phys. Rev. B 89, 195205), and count from that method's own band edges. The ions beyond the cell are added, as a second vibration that a point charge displaces, to the relaxation energies, Huang–Rhys factors, light, barriers and cross-sections. Cross-sections follow Alkauskas, Yan and Van de Walle (Phys. Rev. B 90, 075202), on each method's anharmonic curves. All take HSE06's electron–phonon coupling with the bands within 26 meV of the edge, uncorrected for the cell's charge, and a point charge's Sommerfeld factor at HSE06's harmonic mean mass. That analysis is by our own code. There is no spin–orbit coupling, dispersion term, vibrational entropy or narrowing of the gap by vibrations.", "lab_check": {"result": "This kind missed most of the marks that were set before it was compared with measurements. Only its levels passed. The figures are HSE06's, mostly for Si, Ge and GaN, and no gate oxide or silicon nitride was checked.", "levels": "Passed in HSE06 and DD-r²SCAN, and missed in the other two. 55 of 57 were found, and missed by 0.13 eV on average (10% of the gap), and by up to 0.67. DD-r²SCAN's missed by 0.13, HISS's by 0.18 and r²SCAN's by 0.28. Differences within a host missed by 0.14 eV, which is 90% of their mean size, though those over 0.2 eV had the right sign in 93% of pairs. The only three in oxides (Ga₂O₃ and ZnO) were all about 0.4 eV too shallow (34 to 71% of their depth). HSE06's gaps of GaN and AlN are 8% too narrow, and the other hybrids' 5 to 16% too wide. Oxides' gaps may be further off.", "relaxation_energies": "Missed. 20 were too large by 0.17 eV on average (53% of the measured mean), as an offset and not a factor, and the other hybrids' were larger still. In GaN about 0.07 eV of that comes from how the measured ones are defined. Changes within a host were good to 28%, and those over 0.1 eV had the right sign in 96% of pairs. Ten phonon energies were 37% too low, largely as they leave out the ions beyond the cell.", "light": "Missed. All 16 energies were too low, by 0.45 eV on average (17%; DD-r²SCAN's missed by 12% and HISS's by 11%) and by up to 1.3 in ZnO, though changes over 0.2 eV within a host all had the right sign. Ten widths in GaN were within 11% on average, but their order was unreliable.", "cross_sections": "Missed badly. 30 of 44 got a value. The 16 that release under three times their relaxation energy were off by a median factor of 10, and by up to 10⁵. The other 14 were off by a median factor of about 6,000, and by up to 10¹⁰ or more, nearly all too low, as were all 7 at attractive centres.", "barriers": "Missed. The cross-sections' own had a value for only 11, which missed by 0.02 eV on average, or as much as their size. Of the 16 classical barriers on the curves, 8 were under 0.1 eV, and the rest were 0.12 to 2.3 eV. So a high barrier or a small cross-section here doesn't show that the real capture is slow."}, "known_error": "A random sample, of 69 levels of 25 defects, was repeated in HSE06 in a cell about twice as large, at one k-point. In gaps over 2 eV the levels moved by 0.3% of the gap on average, the relaxation energies by 1.5% of their mean and the barriers by 5% of theirs. In narrower gaps those were 1.3%, 7% and 27%, the last mostly in a few cases. Cross-sections typically moved under twofold, but at worst by over 10⁵ (in Ge). By the later, fuller set of those repeats, about one in nine distances between the minima, and one in seven Huang–Rhys factors, moved by 10% or more. Searching 26 crossings in all coordinates changed their barriers by about 20% of their mean, and lowered 5 by over 0.1 eV. In a small cell, VASP's HSE06 repeated 172 sums of the two relaxation energies to 0.3% of their mean in the wider gaps, and to 0.5% in the narrower. In one more it ended in another electronic state, and was 55% higher. A barrier that rests on an extended curve is rough. Searching 61 defects again, with three times the random moves, found a lower state at 7 of their 183 stable charges (4%).", "definitions": "Q is the mass-weighted distance along the straight line from the higher charge's minimum (x = 0) to the lower's (x = 1). A charge's relaxation energy is its energy at the other's structure above its own minimum. Its phonon energy is from the cell's curvature along Q about that minimum, and its Huang–Rhys factor counts the phonons in its relaxation. A barrier on the curves is the least classical energy at which the two states meet, with the carrier at its band's edge. Tunnelling or a crossing off the line can make a real activation energy far lower, and a repulsive centre's field adds to it. Marcus's is (released − λ)²/4λ, for the mean relaxation energy λ, where the two are within twofold. A capture is inverted if it releases more than the final charge's relaxation energy. Light's energies are vertical ones, between the level and that band's edge. They're given where they lie in the gap and both charges keep the carrier on the defect, and don't show that it glows. A width is at half height, for a Gaussian. It takes one vibration along the line for all those in the cell, and so is narrower than they would give wherever soft and stiff ones both take part. A cross-section is for direct capture by many phonons alone, into one final structure, and is the coefficient over √(3kT/m), with the density-of-states mass. It leaves out capture through excited or hydrogen-like states, other vibrations, Auger capture and light, so a real one can be far larger. The carrier is taken to be in its band, though many oxides trap holes by themselves. A host's atom between the sites, with an empty site beside it, has sometimes just swung aside by about 1 Å, with its bonds whole. A small v is a vacancy.", "notes_with_values_in_HSE06_unless_they_name_another_method": ["Some of these results are doubtful; see the notes after them."], "band_gap_eV": {"HSE06": 7.82, "DD-r²SCAN": 10.58, "HISS": 8.97, "r²SCAN": 6.61}, "level_above_valence_band_eV": {"HSE06": 1.39, "DD-r²SCAN": 3.17, "HISS": 2.03, "r²SCAN": 0.81}, "distance_between_the_minima_u½Å": {"HSE06": 2.71, "DD-r²SCAN": 2.77, "HISS": 2.79, "r²SCAN": 1.12}, "longest_move_of_an_atom_Å": {"HSE06": 0.21, "DD-r²SCAN": 0.23, "HISS": 0.23, "r²SCAN": 0.07}, "part_of_each_relaxation_energy_from_ions_beyond_the_cell_eV": 0.33, "states": [{"charge": 0, "net_spin_μB": 1, "structure_in_HSE06": "One Ga lies on a 4-fold site of Si, with 4 O at 1.76 to 2.01 Å.", "relaxation_is_a_rough_one_from_an_extended_curve_in": "r²SCAN", "relaxation_energy_eV": {"HSE06": 0.87, "DD-r²SCAN": 1.61, "HISS": 1.42, "r²SCAN": 0.53}, "phonon_energy_meV": {"HSE06": 31, "DD-r²SCAN": 35, "HISS": 34, "r²SCAN": 37}, "Huang_Rhys_factor": {"HSE06": 20.0, "DD-r²SCAN": 39.0, "HISS": 35.0, "r²SCAN": 8.1}}, {"charge": -1, "net_spin_μB": 0, "structure_in_HSE06": "One Ga lies on a 4-fold site of Si, with 4 O at 1.80 to 1.81 Å.", "relaxation_energy_eV": {"HSE06": 1.62, "DD-r²SCAN": 1.87, "HISS": 1.84, "r²SCAN": 0.6}, "phonon_energy_meV": {"HSE06": 42, "DD-r²SCAN": 46, "HISS": 45, "r²SCAN": 43}, "Huang_Rhys_factor": {"HSE06": 33.0, "DD-r²SCAN": 36.0, "HISS": 36.0, "r²SCAN": 9.0}}], "electron_capture": {"reaction": "Ga_Si(0) + e⁻ → Ga_Si(-1)", "centre": "neutral", "energy_released_eV": {"HSE06": 6.43, "DD-r²SCAN": 7.41, "HISS": 6.95, "r²SCAN": 5.8}, "barrier_rests_on_an_extended_curve_in": "r²SCAN", "barrier_on_the_curves_eV": {"HSE06": "over 2.5", "DD-r²SCAN": "over 2.5", "HISS": "over 2.5", "r²SCAN": "over 2.5"}, "Marcus's_barrier_eV": {"HSE06": "over 2.5", "DD-r²SCAN": "over 2.5", "HISS": "over 2.5", "r²SCAN": "over 2.5"}, "emitted_light_eV": {"HSE06": 4.81, "DD-r²SCAN": 5.53, "HISS": 5.1, "r²SCAN": 5.2}, "its_width_at_0_K_eV": {"HSE06": 0.72, "DD-r²SCAN": 0.75, "HISS": 0.74, "r²SCAN": 0.55}, "absorbed_light_that_frees_the_carrier_eV": {"HSE06": 7.31, "DD-r²SCAN": 9.02, "HISS": 8.37}, "doubts_on_the_cross_section": "In HSE06 the capture releases over three times its relaxation energy, where one vibration gives far too little, and other routes usually take over.", "direct_multiphonon_cross_section_at_300_K_cm²": {"HSE06": "under 1e-24", "DD-r²SCAN": "under 1e-24", "HISS": "under 1e-24", "r²SCAN": "under 1e-24"}, "in_HSE06": {"coupling_eV_per_u½Å": 0.0049, "coupling_taken_at": "Ga_Si(-1)", "Sommerfeld_factor_at_300_K": 1.0}}, "hole_capture": {"reaction": "Ga_Si(-1) + h⁺ → Ga_Si(0)", "centre": "attractive", "energy_released_eV": {"HSE06": 1.39, "DD-r²SCAN": 3.17, "HISS": 2.03, "r²SCAN": 0.81}, "barrier_rests_on_an_extended_curve_in": "HSE06, DD-r²SCAN, HISS and r²SCAN", "barrier_on_the_curves_eV": {"HSE06": "0.1 to 0.2, by where the extension begins", "HISS": 0.05, "r²SCAN": 0.04}, "Marcus's_barrier_eV": {"HSE06": 0.0, "DD-r²SCAN": 0.29, "HISS": 0.02, "r²SCAN": 0.03}, "emitted_light_eV": {"HSE06": 0.52, "DD-r²SCAN": 1.56, "HISS": 0.61}, "its_width_at_0_K_eV": {"DD-r²SCAN": 0.67}, "absorbed_light_that_frees_the_carrier_eV": {"HSE06": 3.01, "DD-r²SCAN": 5.05, "HISS": 3.87, "r²SCAN": 1.41}, "doubts_on_the_cross_section": "An attractive centre often captures much faster through its hydrogen-like states. A value over 1.0e-14 cm² passes what s-wave scattering allows at 300 K, so it only shows that the capture is very fast.", "direct_multiphonon_cross_section_at_300_K_cm²": {"DD-r²SCAN": 1.5e-16, "HISS": 4.6e-13, "r²SCAN": 1.7e-13}, "its_range_among_the_hybrids_in_decades": 3.5, "in_HSE06": {"coupling_eV_per_u½Å": 0.027, "coupling_taken_at": "Ga_Si(0)", "Sommerfeld_factor_at_300_K": 63.0}}, "agreement_between_methods": {"the_level_lies": {"in the gap's lower half": "HSE06, DD-r²SCAN, HISS and r²SCAN"}, "the_lower_barrier_on_the_curves_is": {"the hole's": "DD-r²SCAN, HISS and r²SCAN"}, "the_electron's_capture_is": {"inverted": "HSE06, DD-r²SCAN, HISS and r²SCAN"}, "the_hole's_capture_is": {"inverted": "HSE06, DD-r²SCAN, HISS and r²SCAN"}, "range_of_λ_among_the_hybrids_as_percent_of_its_mean": 32}, "atoms_in_HSE06": {"orbital_that_takes_the_carrier": "By Löwdin's projections at x = 0.5 and one k-point, which can make like atoms differ, it has 64% on O4 (mostly p), 11% on O3 (mostly p) and 8% on O6 (mostly p), and 1% on the half of the atoms that is furthest from the defect.", "bonds_and_near_distances_that_change_most_Å_from_0_to_-1": ["O4–Ga1 2.006 → 1.807", "Si1–O4 1.685 → 1.572", "O1–Ga1 1.757 → 1.800", "Si1–O6 1.592 → 1.630", "O2–Ga1 1.762 → 1.801", "O5–Si1 1.592 → 1.629"], "columns": "atom | place at x = 0, in Å from the defect's middle | move to x = 1, in Å | moments at x = 0 and 1, in μB | Bader charges likewise", "nearest_atoms": ["Ga1 | 0.00 0.00 0.00 | -0.02 -0.16 -0.13 | 0.01 0.00 | 2.05 2.07", "O1 | -0.57 1.42 -0.86 | -0.09 -0.01 0.12 | 0.01 0.00 | -1.52 -1.55", "O2 | 1.71 0.06 0.44 | -0.05 0.04 0.02 | 0.00 0.00 | -1.52 -1.54", "O3 | -1.07 -0.86 1.13 | 0.03 0.06 0.09 | 0.04 0.00 | -1.49 -1.54", "O4 | -0.07 -1.41 -1.42 | 0.01 0.05 -0.06 | 0.80 0.00 | -0.90 -1.55", "Si1 | 0.97 -2.61 -1.97 | -0.06 0.12 0.00 | 0.03 0.00 | 3.34 3.34", "O5 | 1.85 -3.14 -0.75 | 0.01 0.04 -0.04 | 0.01 0.00 | -1.66 -1.68", "O6 | 1.82 -1.82 -3.07 | 0.10 -0.13 -0.08 | 0.07 0.00 | -1.63 -1.68"]}, "curves_in_HSE06": {"columns": "x | Q in u½Å | the cell's energy in eV above its own minimum, of Ga_Si(0) | of Ga_Si(-1). Brackets mark a point that the curve leaves out, as one charge's electrons are changing their state there or before it, and a dash one that wasn't obtained.", "points": ["-1.75 | -4.74 | 2.605 | 7.712", "-1.28 | -3.48 | 1.402 | 5.589", "-0.84 | -2.28 | 0.600 | 3.831", "-0.42 | -1.14 | 0.149 | 2.421", "0.00 | 0.00 | 0.000 | 1.286", "0.25 | 0.68 | 0.050 | 0.755", "0.50 | 1.36 | 0.189 | 0.351", "0.75 | 2.03 | 0.369 | 0.092", "1.00 | 2.71 | 0.540 | 0.000", "1.31 | 3.56 | (0.794) | 0.159", "1.60 | 4.34 | (1.275) | 0.619", "1.89 | 5.12 | – | 1.420", "2.17 | 5.90 | – | 2.621"]}, "repeats": {"HSE06_in_72_sites_at_one_k_point": {"level_above_valence_band_eV": 1.39, "distance_u½Å": 2.44, "relaxation_energies_eV": [0.91, 1.61], "barriers_eV": {"electron": "over 2.5", "hole": 0.13}, "sum_of_that_cell's_own_two_relaxation_energies_at_those_structures_eV": {"HSE06 in our DFT code": 1.68, "HSE06 in VASP 6.6.1, at 600 eV": 1.668}}}, "host_crystal": {"primitive_cell_Å": ["4.9192 0.0000 0.0000", "-2.4596 4.2602 0.0000", "0.0000 0.0000 5.4160"], "supercell_matrix": [[-2, 1, 0], [-2, -3, 0], [2, 1, 2]], "nearest_image_Å": 13, "means_over_directions_in_r²SCAN": {"optical_permittivity": 2.4, "static_permittivity": 4.5, "mean_longitudinal_optical_phonon_meV": 124}, "masses_of_one_band_and_valley_in_HSE06": {"electron": {"density_of_states": 0.49, "harmonic_mean": 0.49}, "hole": {"density_of_states": 4.2, "harmonic_mean": 3.0}}}, "notes_on_the_results": {"notes_with_values_in_HSE06_unless_they_name_another_method": ["In HISS the carrier changes its orbital on the defect between the minima. The curves keep to one orbital, so barriers beyond that change are less sure.", "A level that involves a strongly relaxed state can depend on the cell. "]}, "run_times": ["HSE06 relaxation and search for lower electronic states in our DFT code, 3 runs (144 atoms): 20 to 23 s each on one H200.", "HSE06 in our DFT code: both charges' relaxations, the points of both curves, and the searches for lower electronic states, 2 runs (72 to 144 atoms): 101 to 149 s each on one H200.", "HSE06 relaxation of the perfect supercell, and band edges in the primitive cell, in our DFT code, 2 runs (72 to 144 atoms): 14 to 15 s each on one H200.", "HSE06 electron–phonon couplings with the band edges in our DFT code (144 atoms): 110 s on one H200.", "DD-r²SCAN in our DFT code: both charges' relaxations, the points of both curves, and the searches for lower electronic states (144 atoms): 209 s on one H200.", "DD-r²SCAN relaxation of the perfect supercell, and band edges in the primitive cell, in our DFT code (144 atoms): 14 s on one H200.", "HISS in our DFT code: both charges' relaxations, the points of both curves, and the searches for lower electronic states (144 atoms): 218 s on one H200.", "HISS relaxation of the perfect supercell, and band edges in the primitive cell, in our DFT code (144 atoms): 24 s on one H200.", "r²SCAN in our DFT code: both charges' relaxations, the points of both curves, and the searches for lower electronic states (144 atoms): 275 s on 32 vCPUs (AMD EPYC).", "r²SCAN relaxation of the perfect supercell, and band edges in the primitive cell, in our DFT code (144 atoms): 10 s on 32 vCPUs (AMD EPYC)."]}